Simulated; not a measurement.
{"material": "Pd(111) on MoB(112) (α-MoB structure)", "family": "metal films on borides", "design": {"metal": "Pd(111)", "substrate": "MoB(112)"}, "interface": "Pd(111) on MoB(112) (α-MoB structure)", "metal_structure": "fcc", "model": "A clean film on a clean face, at 0 K. It is strained to a common cell with at least six of its atoms to a layer, and never to a smaller one or a multiple of that, even where the two lattices match, so it usually meets the face at many different sites. The work of adhesion is the work to part them, or twice the metal's surface energy if that is less. The contact angle follows from it by the Young–Dupré equation.", "method": "r²SCAN+rVV10 with PAW at 450 eV, in the DFT code. The learned potential PET-MAD searched for the face's reconstruction and the film's placing, and DFT relaxed the lowest that it found, with the ceramic's lower half held and the film's outer layers rigid. There is no dipole correction. Each material's crystal and surface energy, and an insulator's band edges, were calculated once beforehand, and aren't among this design's timed runs.", "check_against_measurements": {"summary": "The work of adhesion was compared with published wetting, mostly read at second hand (Samsonov 1973, Passerone 2006 and 2007, and others). Nearly all is of liquid drops, whose works were divided by 0.78, the median ratio of the liquids' measured tensions to the calculated surface energies. On 18 pairs, changes were 1.21 J/m² off, against 1.36 for predicting none. All 18 were calculated to wet fully, though 13 were measured at over 90°, perhaps on oxidised faces. Each value is then twice the metal's surface energy, whatever the substrate. With one disputed pair, Cu on TiB₂, the method is no better than predicting no change. The height is unchecked. Those pairs are all on TiB₂, ZrB₂ and HfB₂, so the other borides are unchecked, as are films of Sb, Bi and compounds.", "properties": {"work of adhesion": {"bar": "missed, with an error in a change of 1.21 J/m² where at most 0.45 was allowed, and 55% of signs right where 80% were needed", "least_change_taken_as_resolved": "1.3 J/m²"}}}, "work_of_adhesion_J_per_m2": 3.78, "work_to_part_J_per_m2": 4.09, "work_to_part_before_sides_relax_J_per_m2": 4.57, "work_to_part_by_PET_MAD_J_per_m2": 3.5, "contact_angle_degrees": 0, "metal_surface_energy_J_per_m2": 1.89, "ceramic_surface_energy_mean_of_both_faces_J_per_m2": 3.06, "first_layer_above_highest_ceramic_atom_angstrom": 1.77, "first_layer_to_nearest_ceramic_atom": {"Pd–B": {"least_angstrom": 2.04, "mean_angstrom": 2.48}, "Pd–Mo": {"least_angstrom": 2.43, "mean_angstrom": 2.68}}, "in_the_top_angstrom_of_a_cell_of_the_bare_face": "4 B and 4 Mo", "area_angstrom2": 115.5, "film_principal_strains": [0.052, -0.0155], "angle_as_laid_between_film_shortest_in_plane_bond_and_face_shortest_repeat_degrees": 10.2, "k_mesh": [3, 2, 1], "crystals": ["MoB is indexed in I41/amd, with a = 3.111 Å, c = 16.931 Å, as DFT relaxed it. It started from the Crystallography Open Database's entry 9008953, which PET-MAD relaxed first."], "structure_relaxed_by_PET_MAD": {"cell_angstrom": [[4.4, 8.747, 0.0], [-8.8, 8.747, 0.0], [0.0, 0.0, 26.806]], "elements": ["B", "B", "B", "B", "B", "B", "Mo", "Mo", "Mo", "Mo", "Mo", "Mo", "Mo", "Mo", "Mo", "Mo", "Mo", "Mo", "B", "B", "B", "B", "B", "B", "B", "B", "B", "B", "B", "B", "Mo", "Mo", "Mo", "Mo", "Mo", "Mo", "Mo", "Mo", "Mo", "Mo", "Mo", "Mo", "B", "B", "B", "B", "B", "B", "B", "B", "B", "B", "B", "B", "Mo", "Mo", "Mo", "Mo", "Mo", "Mo", "Mo", "Mo", "Mo", "Mo", "Mo", "Mo", "B", "B", "B", "B", "B", "B", "B", "B", "B", "B", "B", "B", "Mo", "Mo", "Mo", "Mo", "Mo", "Mo", "Mo", "Mo", "Mo", "Mo", "Mo", "Mo", "B", "B", "B", "B", "B", "B", "Pd", "Pd", "Pd", "Pd", "Pd", "Pd", "Pd", "Pd", "Pd", "Pd", "Pd", "Pd", "Pd", "Pd", "Pd", "Pd", "Pd", "Pd", "Pd", "Pd", "Pd", "Pd", "Pd", "Pd", "Pd", "Pd", "Pd", "Pd", "Pd", "Pd", "Pd", "Pd", "Pd", "Pd", "Pd", "Pd", "Pd", "Pd", "Pd", "Pd", "Pd", "Pd", "Pd", "Pd", "Pd", "Pd", "Pd", "Pd", "Pd", "Pd", "Pd", "Pd", "Pd", "Pd", "Pd", "Pd", "Pd", "Pd", "Pd", "Pd", "Pd", "Pd", "Pd", "Pd", "Pd", "Pd", "Pd", "Pd"], "positions_angstrom": [[-5.514, 6.449, 5.5], [-5.514, 15.196, 5.5], [-1.114, 6.449, 5.5], [-4.388, 10.822, 5.5], [0.013, 2.076, 5.5], [0.013, 10.822, 5.5], [-2.19, 11.414, 5.799], [-6.59, 11.414, 5.799], [-2.19, 2.667, 5.799], [-3.31, 15.786, 5.798], [1.09, 7.04, 5.798], [-3.31, 7.04, 5.798], [-1.107, 8.787, 6.126], [-5.507, 8.787, 6.126], [3.294, 8.787, 6.126], [-4.393, 13.161, 6.125], [0.007, 4.414, 6.125], [-4.393, 4.414, 6.125], [-2.172, 13.824, 5.868], [2.228, 5.077, 5.868], [-2.172, 5.077, 5.868], [-3.328, 9.451, 5.869], [-7.728, 9.451, 5.869], [1.072, 9.451, 5.869], [-3.306, 14.566, 7.602], [1.094, 5.819, 7.602], [-3.306, 5.819, 7.602], [-2.195, 10.192, 7.602], [-6.595, 10.192, 7.602], [2.205, 10.192, 7.602], [-4.374, 10.866, 7.812], [0.027, 2.12, 7.812], [0.027, 10.866, 7.812], [-5.528, 6.493, 7.812], [-5.528, 15.239, 7.812], [-1.127, 6.493, 7.812], [-7.7, 8.232, 8.207], [1.1, 8.232, 8.207], [-3.3, 8.232, 8.207], [-2.2, 12.606, 8.207], [-6.6, 12.606, 8.207], [-2.2, 3.859, 8.207], [-4.4, 13.287, 8.384], [-0.0, 4.54, 8.384], [-4.4, 4.54, 8.384], [-1.1, 8.913, 8.384], [-5.5, 8.913, 8.384], [3.3, 8.913, 8.384], [-1.115, 14.001, 9.758], [-5.499, 14.014, 9.756], [-1.104, 5.264, 9.743], [-4.4, 9.623, 9.749], [0.006, 0.897, 9.752], [0.003, 9.633, 9.75], [-2.199, 10.317, 9.923], [-6.587, 10.333, 9.933], [2.214, 10.336, 9.937], [-3.316, 14.699, 9.946], [1.101, 5.966, 9.932], [-3.318, 5.952, 9.916], [-5.524, 7.668, 10.338], [3.298, 7.689, 10.365], [-1.108, 7.669, 10.334], [-4.396, 12.042, 10.357], [0.022, 3.317, 10.359], [0.003, 12.035, 10.318], [-2.217, 12.719, 10.545], [-6.588, 12.76, 10.544], [-2.204, 4.003, 10.528], [-7.703, 8.386, 10.541], [1.104, 8.375, 10.536], [-3.3, 8.346, 10.546], [-3.295, 13.43, 11.976], [1.114, 4.706, 11.933], [-3.304, 4.688, 11.936], [-2.214, 9.026, 11.978], [-6.603, 9.085, 11.984], [2.196, 9.119, 11.999], [-4.41, 9.752, 12.007], [0.014, 1.078, 12.016], [-0.014, 9.78, 12.01], [-1.121, 14.116, 12.028], [-5.497, 14.186, 12.028], [-1.083, 5.427, 11.998], [-3.334, 15.896, 12.444], [1.1, 7.13, 12.406], [-3.315, 7.044, 12.427], [-2.195, 11.422, 12.426], [-6.537, 11.508, 12.436], [-2.204, 2.766, 12.405], [-4.336, 12.142, 12.706], [0.022, 3.401, 12.684], [0.012, 12.156, 12.614], [-5.518, 7.698, 12.596], [3.273, 7.869, 12.721], [-1.14, 7.772, 12.679], [-9.12, 23.543, 14.574], [-10.191, 26.047, 14.441], [-2.526, 19.726, 14.803], [-4.234, 17.615, 14.542], [-5.22, 20.272, 14.602], [-6.423, 22.899, 14.487], [-7.32, 25.638, 14.688], [-8.31, 28.154, 14.509], [-9.439, 30.548, 14.523], [-3.481, 22.353, 14.129], [-4.629, 24.937, 14.602], [-5.489, 27.566, 14.545], [-10.856, 21.459, 14.649], [-11.97, 23.831, 14.784], [-1.625, 24.328, 14.529], [-7.062, 18.181, 14.265], [-8.114, 20.818, 14.582], [-9.361, 21.786, 16.862], [-10.419, 24.345, 16.874], [-11.524, 26.843, 16.868], [-4.562, 16.077, 16.865], [-5.561, 18.656, 16.784], [-6.559, 21.263, 16.816], [-7.573, 23.862, 16.851], [-8.675, 26.444, 16.825], [-9.686, 28.964, 16.853], [-3.772, 20.754, 16.885], [-4.748, 23.294, 16.763], [-5.757, 25.912, 16.886], [-6.807, 28.461, 16.831], [-12.288, 22.241, 16.891], [-1.97, 22.764, 16.757], [-2.949, 25.358, 16.762], [-8.33, 19.18, 16.802], [-9.684, 20.148, 19.059], [-10.719, 22.72, 19.059], [-11.754, 25.293, 19.059], [-4.766, 14.488, 19.059], [-5.801, 17.06, 19.059], [-6.836, 19.633, 19.059], [-7.872, 22.206, 19.059], [-8.907, 24.778, 19.059], [-9.942, 27.351, 19.059], [-3.989, 19.118, 19.059], [-5.024, 21.691, 19.059], [-6.06, 24.264, 19.059], [-7.095, 26.836, 19.059], [-8.13, 29.409, 19.059], [-2.177, 21.177, 19.059], [-3.213, 23.749, 19.059], [-4.248, 26.322, 19.059], [-9.166, 23.235, 21.306], [-10.201, 25.807, 21.306], [-2.436, 19.633, 21.306], [-4.248, 17.575, 21.306], [-5.283, 20.148, 21.306], [-6.319, 22.72, 21.306], [-7.354, 25.293, 21.306], [-8.389, 27.865, 21.306], [-9.425, 30.438, 21.306], [-3.472, 22.206, 21.306], [-4.507, 24.778, 21.306], [-5.542, 27.351, 21.306], [-10.978, 21.177, 21.306], [-12.013, 23.749, 21.306], [-1.66, 24.264, 21.306], [-7.095, 18.09, 21.306], [-8.13, 20.662, 21.306]]}, "structure_relaxed_by_DFT": {"cell_angstrom": [[4.4, 8.747, 0.0], [-8.8, 8.747, 0.0], [0.0, 0.0, 26.806]], "elements": ["B", "B", "B", "B", "B", "B", "Mo", "Mo", "Mo", "Mo", "Mo", "Mo", "Mo", "Mo", "Mo", "Mo", "Mo", "Mo", "B", "B", "B", "B", "B", "B", "B", "B", "B", "B", "B", "B", "Mo", "Mo", "Mo", "Mo", "Mo", "Mo", "Mo", "Mo", "Mo", "Mo", "Mo", "Mo", "B", "B", "B", "B", "B", "B", "B", "B", "B", "B", "B", "B", "Mo", "Mo", "Mo", "Mo", "Mo", "Mo", "Mo", "Mo", "Mo", "Mo", "Mo", "Mo", "B", "B", "B", "B", "B", "B", "B", "B", "B", "B", "B", "B", "Mo", "Mo", "Mo", "Mo", "Mo", "Mo", "Mo", "Mo", "Mo", "Mo", "Mo", "Mo", "B", "B", "B", "B", "B", "B", "Pd", "Pd", "Pd", "Pd", "Pd", "Pd", "Pd", "Pd", "Pd", "Pd", "Pd", "Pd", "Pd", "Pd", "Pd", "Pd", "Pd", "Pd", "Pd", "Pd", "Pd", "Pd", "Pd", "Pd", "Pd", "Pd", "Pd", "Pd", "Pd", "Pd", "Pd", "Pd", "Pd", "Pd", "Pd", "Pd", "Pd", "Pd", "Pd", "Pd", "Pd", "Pd", "Pd", "Pd", "Pd", "Pd", "Pd", "Pd", "Pd", "Pd", "Pd", "Pd", "Pd", "Pd", "Pd", "Pd", "Pd", "Pd", "Pd", "Pd", "Pd", "Pd", "Pd", "Pd", "Pd", "Pd", "Pd", "Pd"], "positions_angstrom": [[-5.514, 6.449, 5.5], [-5.514, 15.196, 5.5], [-1.114, 6.449, 5.5], [-4.388, 10.822, 5.5], [0.013, 2.076, 5.5], [0.013, 10.822, 5.5], [-2.19, 11.414, 5.799], [-6.59, 11.414, 5.799], [-2.19, 2.667, 5.799], [-3.31, 15.786, 5.798], [1.09, 7.04, 5.798], [-3.31, 7.04, 5.798], [-1.107, 8.787, 6.126], [-5.507, 8.787, 6.126], [3.294, 8.787, 6.126], [-4.393, 13.161, 6.125], [0.007, 4.414, 6.125], [-4.393, 4.414, 6.125], [-2.172, 13.824, 5.868], [2.228, 5.077, 5.868], [-2.172, 5.077, 5.868], [-3.328, 9.451, 5.869], [-7.728, 9.451, 5.869], [1.072, 9.451, 5.869], [-3.306, 14.566, 7.602], [1.094, 5.819, 7.602], [-3.306, 5.819, 7.602], [-2.195, 10.192, 7.602], [-6.595, 10.192, 7.602], [2.205, 10.192, 7.602], [-4.374, 10.866, 7.812], [0.027, 2.12, 7.812], [0.027, 10.866, 7.812], [-5.528, 6.493, 7.812], [-5.528, 15.239, 7.812], [-1.127, 6.493, 7.812], [-7.7, 8.232, 8.207], [1.1, 8.232, 8.207], [-3.3, 8.232, 8.207], [-2.2, 12.606, 8.207], [-6.6, 12.606, 8.207], [-2.2, 3.859, 8.207], [-4.4, 13.287, 8.384], [0.0, 4.54, 8.384], [-4.4, 4.54, 8.384], [-1.1, 8.913, 8.384], [-5.5, 8.913, 8.384], [3.3, 8.913, 8.384], [-1.109, 13.997, 9.724], [-5.495, 14.002, 9.731], [-1.098, 5.256, 9.719], [-4.399, 9.617, 9.721], [0.009, 0.886, 9.724], [0.004, 9.626, 9.725], [-2.202, 10.306, 9.897], [-6.593, 10.324, 9.911], [2.211, 10.326, 9.903], [-3.306, 14.69, 9.916], [1.113, 5.955, 9.907], [-3.31, 5.94, 9.894], [-5.515, 7.664, 10.336], [3.304, 7.683, 10.364], [-1.102, 7.664, 10.339], [-4.391, 12.034, 10.354], [0.022, 3.31, 10.353], [0.001, 12.034, 10.32], [-2.212, 12.711, 10.53], [-6.588, 12.748, 10.543], [-2.2, 3.998, 10.517], [-7.692, 8.377, 10.531], [1.113, 8.372, 10.533], [-3.289, 8.339, 10.532], [-3.274, 13.44, 11.964], [1.134, 4.703, 11.927], [-3.289, 4.698, 11.925], [-2.217, 9.045, 11.973], [-6.608, 9.081, 11.983], [2.186, 9.123, 11.968], [-4.423, 9.75, 11.961], [-0.003, 1.078, 11.961], [-0.031, 9.794, 11.963], [-1.097, 14.129, 11.967], [-5.462, 14.197, 11.976], [-1.065, 5.43, 11.955], [-3.323, 15.904, 12.461], [1.097, 7.151, 12.431], [-3.295, 7.067, 12.438], [-2.198, 11.447, 12.436], [-6.53, 11.514, 12.467], [-2.205, 2.789, 12.419], [-4.334, 12.189, 12.723], [0.009, 3.412, 12.698], [-0.007, 12.186, 12.62], [-5.485, 7.695, 12.618], [3.283, 7.928, 12.752], [-1.116, 7.823, 12.692], [-9.161, 23.551, 14.519], [-10.26, 26.046, 14.433], [-2.591, 19.717, 14.793], [-4.272, 17.604, 14.514], [-5.263, 20.251, 14.595], [-6.484, 22.888, 14.435], [-7.386, 25.641, 14.687], [-8.362, 28.171, 14.449], [-9.52, 30.541, 14.514], [-3.549, 22.357, 14.136], [-4.693, 24.915, 14.599], [-5.544, 27.543, 14.512], [-10.878, 21.439, 14.656], [-12.021, 23.8, 14.752], [-1.647, 24.32, 14.507], [-7.126, 18.155, 14.219], [-8.156, 20.788, 14.577], [-9.391, 21.781, 16.825], [-10.456, 24.334, 16.828], [-11.558, 26.83, 16.845], [-4.593, 16.069, 16.832], [-5.587, 18.655, 16.756], [-6.593, 21.258, 16.792], [-7.608, 23.846, 16.804], [-8.726, 26.436, 16.79], [-9.719, 28.95, 16.816], [-3.805, 20.769, 16.86], [-4.786, 23.285, 16.738], [-5.792, 25.89, 16.857], [-6.838, 28.441, 16.795], [-12.327, 22.22, 16.857], [-1.998, 22.772, 16.748], [-2.978, 25.358, 16.741], [-8.368, 19.162, 16.77], [-9.708, 20.124, 19.016], [-10.743, 22.697, 19.016], [-11.779, 25.27, 19.016], [-4.79, 14.465, 19.016], [-5.826, 17.037, 19.016], [-6.861, 19.61, 19.016], [-7.896, 22.182, 19.016], [-8.932, 24.755, 19.016], [-9.967, 27.328, 19.016], [-4.014, 19.095, 19.016], [-5.049, 21.668, 19.016], [-6.084, 24.24, 19.016], [-7.12, 26.813, 19.016], [-8.155, 29.386, 19.016], [-2.202, 21.153, 19.016], [-3.237, 23.726, 19.016], [-4.272, 26.298, 19.016], [-9.19, 23.212, 21.262], [-10.226, 25.784, 21.262], [-2.461, 19.61, 21.262], [-4.272, 17.552, 21.262], [-5.308, 20.124, 21.262], [-6.343, 22.697, 21.262], [-7.378, 25.27, 21.262], [-8.414, 27.842, 21.262], [-9.449, 30.415, 21.262], [-3.496, 22.182, 21.262], [-4.531, 24.755, 21.262], [-5.567, 27.328, 21.262], [-11.002, 21.153, 21.262], [-12.038, 23.726, 21.262], [-1.684, 24.24, 21.262], [-7.12, 18.066, 21.262], [-8.155, 20.639, 21.262]]}, "work_of_adhesion_is_capped": "The calculated work to part is larger than the metal's own work of cohesion, so the work of adhesion is the latter. The work to part is the interface's, and a margin of under about 0.1 J/m² doesn't settle which would break first.", "run_times": ["search of a film's placings with PET-MAD (164 atoms): 133 s on 16 vCPUs (AMD EPYC).", "r²SCAN+rVV10 relaxation of a slab, 5 runs (68 to 164 atoms): 85 to 562 s each on 16 vCPUs (AMD EPYC, Intel Xeon)."]}